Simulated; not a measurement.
{"material": "amorphous Ga₂O₃ on monolayer MoS₂", "family": "amorphous insulators on monolayer channels", "design": {"channel": "MoS2", "host": "Ga", "guest": null, "share": 0.1, "nitrogen": 0}, "what": "one periodic stack of amorphous Ga₂O₃ and monolayer MoS₂, with two interfaces", "formula": "Ga54Mo12H8O85S24", "method": "A stack is periodic, with one perfect trigonal prismatic sheet of 12 formula units between the two faces of a film of the insulator. The film was melted and quenched alone by the learned potential PET-MAD, with every mass set to 25 u, and four hydrogens on each face, which extra anions balance (two H₂O in an oxide). Restraints kept it within 21 Å, the anions apart, and each hydrogen on an anion near its face. That potential, with D3's dispersion, laid the sheet on the film and set the stack's height. Then r²SCAN+rVV10 relaxed its atoms for up to about eight steps at Γ, and r²SCAN at one other k-point lined up the sheet and the film's middle by the potentials at their atoms. The insulator's edges are medians over 6 cells of the glass alone, which PET-MAD quenched and r²SCAN relaxed. They are from PBE0 with 1/ε∞ of exact exchange, in one snapshot of PET-MAD's zero-point and 300 K vibrations. The sheet is cut from the 2H crystal, as r²SCAN+rVV10 relaxes that. Its edges are the free sheet's in HSE06, each moved as spin–orbit coupling moves r²SCAN's. The code is our DFT code, but for the crystal, the spin–orbit shifts and the glass's ε∞, which are VASP's.", "check_against_measurements": {"summary": "This method failed its check, against 20 barriers for holes by photoemission on MoS₂ and WS₂ of one or more layers. A change of insulator was 1.31 eV off (root mean square), where 0.5 was allowed and predicting no change gives 1.28. The values were 1.0 eV off, and the worst, one each of TiO₂ and ZnO, 2.5 eV. Three changes of channel on silica were 0.95 eV off, against 0.57. Six conduction edges by internal photoemission were from 0.4 eV too low to 1.4 eV too high. These figures are from before hydrogen was tethered to the anions in the melt. The channel's gap, which the barrier for electrons subtracts, is unchecked, as are the density, the permittivity and the bonds.", "properties": {}}, "caveats": ["The barriers rest on the dipoles of the film's faces, which the potential and the assumed amount of hydrogen set, and the standard errors leave that out. The potential feels no long-range field, and nothing keeps a film unpolarised. So a stack's barriers are for the film's middle, between faces whose own can differ by 2 eV. An insulator that is grown on a sheet may meet it quite differently, and its screening of the sheet's gap isn't included.", "A stack has a gap if r²SCAN gives it over 0.3 eV at its one k-point. The others are averaged in, and the mean is unsound if they are the majority.", "By our own rule, a cell is partly crystallised if its cations' strongest Bragg peak is over half a perfect crystal's. Glassy ones have 0.15 to 0.4 of it, and some lie between.", "The hybrid's gaps of these glasses can miss those of real films by about 2 eV either way. Silica's is 9.9 eV against a measured 8.9 (Afanas'ev and Stesmans, 2000).", "The quick quench leaves defects in some films, such as molecules of water, or silicon with under four anions."], "this_stack": {"electron_barrier_ev": -0.19, "hole_barrier_ev": 2.788, "r2scan_gap_at_one_k_point_ev": 1.836}, "mean_of_all_stacks": {"electron_barrier_ev": 0.221, "hole_barrier_ev": 2.376, "percent_with_a_gap": 100.0}, "partly_crystallised": false, "strongest_bragg_peak_of_the_cations": 0.269, "closest_pair_across_without_hydrogen": {"atoms": "S–O", "angstrom": 2.81}, "hydrogens_on_no_anion": 0, "oxygens_with_two_or_more_hydrogens": 0, "quench_ps": 15.0, "structure_from_learned_potential": {"lattice_angstrom": [[11.0, 0.0, 0.0], [-5.5, 9.526, 0.0], [0.0, 0.0, 25.613]], "sites_fractional": [["Mo", 0.1595, 0.6579, 0.0572], ["S", 0.8272, 0.3263, 0.9959], ["S", 0.8268, 0.3243, 0.1173], ["Mo", 0.3273, 0.9915, 0.0563], ["S", 0.992, 0.6571, 0.9969], ["S", 0.9924, 0.6588, 0.1182], ["Mo", 0.1597, 0.1593, 0.0561], ["S", 0.8265, 0.8246, 0.9959], ["S", 0.826, 0.8254, 0.117], ["Mo", 0.3266, 0.4923, 0.0567], ["S", 0.9931, 0.1594, 0.9953], ["S", 0.9927, 0.1591, 0.1166], ["Mo", 0.4938, 0.8254, 0.057], ["S", 0.1604, 0.4932, 0.996], ["S", 0.1598, 0.4909, 0.1176], ["Mo", 0.4924, 0.3248, 0.056], ["S", 0.1595, 0.9907, 0.996], ["S", 0.1604, 0.9932, 0.1168], ["Mo", 0.6586, 0.6591, 0.0564], ["S", 0.3264, 0.3262, 0.9954], ["S", 0.3261, 0.3251, 0.117], ["Mo", 0.8261, 0.9922, 0.0563], ["S", 0.4925, 0.6591, 0.996], ["S", 0.4928, 0.6588, 0.1175], ["Mo", 0.6607, 0.1583, 0.0561], ["S", 0.3273, 0.8244, 0.9967], ["S", 0.327, 0.8258, 0.1174], ["Mo", 0.8259, 0.4914, 0.0572], ["S", 0.4934, 0.158, 0.9955], ["S", 0.4949, 0.1589, 0.1163], ["Mo", 0.9925, 0.8242, 0.0568], ["S", 0.6602, 0.4926, 0.9959], ["S", 0.6575, 0.4925, 0.1166], ["Mo", 0.9935, 0.3256, 0.0563], ["S", 0.659, 0.9912, 0.9956], ["S", 0.6607, 0.9928, 0.1173], ["Ga", 0.8541, 0.5184, 0.5162], ["Ga", 0.0687, 0.6906, 0.4164], ["O", 0.407, 0.1845, 0.2256], ["O", 0.543, 0.5761, 0.3416], ["O", 0.0821, 0.417, 0.4725], ["O", 0.8031, 0.8393, 0.51], ["O", 0.9857, 0.9971, 0.4131], ["Ga", 0.5659, 0.9162, 0.5856], ["O", 0.2732, 0.7694, 0.3334], ["O", 0.0431, 0.27, 0.3712], ["Ga", 0.4651, 0.0735, 0.2682], ["O", 0.4242, 0.1592, 0.7899], ["O", 0.0556, 0.0524, 0.3164], ["O", 0.588, 0.5251, 0.6651], ["O", 0.5228, 0.0535, 0.4606], ["Ga", 0.6123, 0.7229, 0.5167], ["O", 0.2933, 0.1138, 0.4096], ["O", 0.3105, 0.8826, 0.5617], ["O", 0.0509, 0.6253, 0.2721], ["Ga", 0.1151, 0.388, 0.8004], ["Ga", 0.2872, 0.8427, 0.6316], ["O", 0.577, 0.6808, 0.5864], ["O", 0.3864, 0.3624, 0.721], ["Ga", 0.4276, 0.8538, 0.4656], ["Ga", 0.4384, 0.1626, 0.456], ["O", 0.8631, 0.3244, 0.2865], ["O", 0.2059, 0.5524, 0.8319], ["O", 0.0312, 0.6276, 0.5464], ["O", 0.9418, 0.7127, 0.724], ["O", 0.5693, 0.2752, 0.3046], ["O", 0.637, 0.0735, 0.2472], ["O", 0.5461, 0.85, 0.5163], ["Ga", 0.2993, 0.2091, 0.7669], ["O", 0.5208, 0.7838, 0.2865], ["Ga", 0.7112, 0.6232, 0.6111], ["Ga", 0.3713, 0.9846, 0.7646], ["O", 0.6375, 0.7835, 0.7131], ["O", 0.2394, 0.7873, 0.4598], ["Ga", 0.7322, 0.3701, 0.6638], ["Ga", 0.1152, 0.5251, 0.5776], ["O", 0.0178, 0.7895, 0.4667], ["Ga", 0.4531, 0.5892, 0.2818], ["O", 0.972, 0.0237, 0.6922], ["O", 0.9459, 0.915, 0.8024], ["O", 0.8775, 0.5311, 0.4444], ["O", 0.8485, 0.8131, 0.6201], ["O", 0.7971, 0.8067, 0.2906], ["O", 0.3643, 0.9093, 0.6975], ["O", 0.5667, 0.2881, 0.6266], ["Ga", 0.937, 0.0796, 0.3604], ["Ga", 0.9691, 0.0656, 0.7664], ["O", 0.7895, 0.536, 0.3393], ["Ga", 0.1345, 0.6679, 0.8389], ["O", 0.9453, 0.1085, 0.5714], ["O", 0.3343, 0.8916, 0.2421], ["O", 0.9595, 0.3463, 0.5697], ["Ga", 0.5687, 0.3478, 0.5549], ["O", 0.0611, 0.8017, 0.3595], ["Ga", 0.4613, 0.852, 0.3434], ["Ga", 0.229, 0.3641, 0.3512], ["O", 0.5299, 0.0403, 0.3358], ["Ga", 0.8316, 0.1704, 0.6077], ["Ga", 0.2476, 0.1786, 0.5557], ["Ga", 0.3886, 0.543, 0.5892], ["O", 0.1104, 0.9826, 0.5434], ["Ga", 0.4832, 0.8234, 0.7068], ["O", 0.4192, 0.3894, 0.5818], ["O", 0.1424, 0.2322, 0.7901], ["O", 0.8252, 0.1015, 0.7563], ["O", 0.7336, 0.466, 0.2292], ["O", 0.7694, 0.0342, 0.3323], ["Ga", 0.9975, 0.6818, 0.6606], ["O", 0.2591, 0.5013, 0.3003], ["Ga", 0.5356, 0.3677, 0.2483], ["Ga", 0.8224, 0.5598, 0.7685], ["O", 0.7161, 0.9836, 0.635], ["O", 0.4962, 0.5036, 0.2322], ["Ga", 0.1547, 0.5824, 0.3184], ["Ga", 0.7353, 0.4186, 0.3983], ["O", 0.0609, 0.5345, 0.3808], ["Ga", 0.4226, 0.2217, 0.3534], ["O", 0.7685, 0.3911, 0.7365], ["Ga", 0.9314, 0.9369, 0.5631], ["Ga", 0.4269, 0.3308, 0.6523], ["Ga", 0.7019, 0.9221, 0.2697], ["O", 0.3773, 0.6241, 0.7231], ["O", 0.1901, 0.0257, 0.7373], ["O", 0.6656, 0.1052, 0.5656], ["O", 0.283, 0.5727, 0.5385], ["O", 0.0657, 0.4107, 0.7317], ["O", 0.5197, 0.9327, 0.7702], ["Ga", 0.6952, 0.1582, 0.4964], ["Ga", 0.8643, 0.4862, 0.2816], ["O", 0.7803, 0.2794, 0.3896], ["Ga", 0.7243, 0.181, 0.3242], ["Ga", 0.5102, 0.6226, 0.408], ["O", 0.7268, 0.7128, 0.41], ["Ga", 0.1328, 0.9892, 0.3725], ["O", 0.434, 0.7922, 0.6313], ["O", 0.2562, 0.1646, 0.6302], ["O", 0.2127, 0.8358, 0.7969], ["Ga", 0.7901, 0.8974, 0.6731], ["O", 0.8204, 0.2655, 0.6656], ["O", 0.1205, 0.8603, 0.6394], ["Ga", 0.1659, 0.828, 0.2886], ["O", 0.6612, 0.586, 0.7765], ["O", 0.1618, 0.735, 0.905], ["Ga", 0.2334, 0.1263, 0.2625], ["O", 0.4891, 0.5741, 0.4784], ["O", 0.7077, 0.5449, 0.5451], ["O", 0.8561, 0.1762, 0.4688], ["O", 0.4106, 0.2005, 0.5222], ["Ga", 0.0054, 0.2505, 0.5171], ["O", 0.9223, 0.3278, 0.8152], ["O", 0.0999, 0.9137, 0.2416], ["Ga", 0.271, 0.4595, 0.4796], ["O", 0.2279, 0.4563, 0.6285], ["Ga", 0.0491, 0.8388, 0.7806], ["Ga", 0.7422, 0.6748, 0.34], ["O", 0.3181, 0.4687, 0.4085], ["O", 0.8296, 0.9833, 0.2186], ["O", 0.1382, 0.6308, 0.6469], ["O", 0.7026, 0.3292, 0.5117], ["Ga", 0.9558, 0.9478, 0.2507], ["O", 0.9554, 0.6452, 0.8189], ["O", 0.118, 0.1556, 0.2189], ["O", 0.5441, 0.3198, 0.4116], ["Ga", 0.8834, 0.831, 0.4479], ["Ga", 0.2066, 0.5278, 0.689], ["O", 0.8335, 0.5457, 0.6332], ["Ga", 0.9653, 0.3532, 0.4153], ["O", 0.2917, 0.0396, 0.3146], ["O", 0.3203, 0.2885, 0.3162], ["Ga", 0.1298, 0.0158, 0.6701], ["O", 0.4864, 0.7855, 0.4072], ["Ga", 0.527, 0.5785, 0.7232], ["Ga", 0.8673, 0.2807, 0.7387], ["O", 0.19, 0.2772, 0.5125], ["Ga", 0.1515, 0.826, 0.5217], ["H", 0.7541, 0.5447, 0.2069], ["H", 0.3144, 0.8934, 0.2055], ["H", 0.0955, 0.2257, 0.2299], ["H", 0.6992, 0.1322, 0.2199], ["H", 0.1454, 0.8131, 0.9054], ["H", 0.6202, 0.9961, 0.7754], ["H", 0.8681, 0.2406, 0.8338], ["H", 0.7024, 0.6799, 0.7912]]}, "structure_after_r2scan": {"lattice_angstrom": [[11.0, 0.0, 0.0], [-5.5, 9.526, 0.0], [0.0, 0.0, 25.613]], "sites_fractional": [["Mo", 0.1471, 0.6371, 0.0573], ["S", 0.8144, 0.3049, 0.9955], ["S", 0.8138, 0.3026, 0.1177], ["Mo", 0.3143, 0.9704, 0.0563], ["S", 0.9796, 0.6357, 0.9967], ["S", 0.98, 0.6371, 0.1184], ["Mo", 0.1474, 0.1377, 0.056], ["S", 0.8144, 0.8035, 0.9957], ["S", 0.8143, 0.8043, 0.1177], ["Mo", 0.3143, 0.4708, 0.0566], ["S", 0.9805, 0.1376, 0.995], ["S", 0.9808, 0.1376, 0.1166], ["Mo", 0.4814, 0.8042, 0.0572], ["S", 0.1479, 0.4721, 0.9956], ["S", 0.1474, 0.4697, 0.1178], ["Mo", 0.4798, 0.303, 0.0561], ["S", 0.147, 0.9695, 0.9954], ["S", 0.1481, 0.9721, 0.1172], ["Mo", 0.6472, 0.6377, 0.0567], ["S", 0.3141, 0.3046, 0.9951], ["S", 0.3136, 0.3034, 0.1172], ["Mo", 0.8144, 0.9707, 0.0564], ["S", 0.4809, 0.6379, 0.9958], ["S", 0.4807, 0.6373, 0.1179], ["Mo", 0.6477, 0.1368, 0.056], ["S", 0.3151, 0.803, 0.9965], ["S", 0.3142, 0.8045, 0.1178], ["Mo", 0.8134, 0.4701, 0.0572], ["S", 0.4805, 0.1366, 0.9951], ["S", 0.4819, 0.1367, 0.1167], ["Mo", 0.9806, 0.8035, 0.0569], ["S", 0.6476, 0.4709, 0.9957], ["S", 0.645, 0.4699, 0.1169], ["Mo", 0.981, 0.3042, 0.0563], ["S", 0.6472, 0.9696, 0.9954], ["S", 0.6487, 0.9714, 0.1176], ["Ga", 0.8566, 0.5242, 0.516], ["Ga", 0.0721, 0.6963, 0.4165], ["O", 0.4134, 0.191, 0.2258], ["O", 0.5468, 0.5824, 0.342], ["O", 0.0849, 0.4222, 0.4724], ["O", 0.8071, 0.845, 0.5104], ["O", 0.9892, 0.0023, 0.4141], ["Ga", 0.5706, 0.9206, 0.5855], ["O", 0.2768, 0.7746, 0.334], ["O", 0.0462, 0.2748, 0.3721], ["Ga", 0.4705, 0.0793, 0.2676], ["O", 0.4275, 0.1649, 0.7889], ["O", 0.0583, 0.0586, 0.3176], ["O", 0.5904, 0.5323, 0.6646], ["O", 0.5252, 0.0584, 0.4607], ["Ga", 0.6166, 0.7283, 0.5164], ["O", 0.2964, 0.1172, 0.4097], ["O", 0.3124, 0.8869, 0.5616], ["O", 0.0552, 0.6318, 0.2727], ["Ga", 0.1193, 0.395, 0.8], ["Ga", 0.2906, 0.8483, 0.6315], ["O", 0.581, 0.6883, 0.5862], ["O", 0.3894, 0.3686, 0.7205], ["Ga", 0.4308, 0.859, 0.4656], ["Ga", 0.4409, 0.1677, 0.456], ["O", 0.8704, 0.3315, 0.289], ["O", 0.2108, 0.5622, 0.8296], ["O", 0.0337, 0.6324, 0.5467], ["O", 0.9434, 0.7167, 0.7233], ["O", 0.5741, 0.2809, 0.3051], ["O", 0.6426, 0.0809, 0.2479], ["O", 0.5489, 0.8543, 0.5162], ["Ga", 0.3023, 0.2154, 0.7664], ["O", 0.5239, 0.7882, 0.2869], ["Ga", 0.7143, 0.6294, 0.6109], ["Ga", 0.3724, 0.989, 0.7643], ["O", 0.6404, 0.7899, 0.7127], ["O", 0.2425, 0.7926, 0.4599], ["Ga", 0.7355, 0.3755, 0.6633], ["Ga", 0.1185, 0.5307, 0.5773], ["O", 0.0189, 0.7922, 0.4677], ["Ga", 0.456, 0.5936, 0.282], ["O", 0.976, 0.031, 0.6914], ["O", 0.9467, 0.92, 0.8006], ["O", 0.8806, 0.5347, 0.4443], ["O", 0.8524, 0.8184, 0.6203], ["O", 0.8021, 0.8133, 0.2916], ["O", 0.3708, 0.9192, 0.6967], ["O", 0.5698, 0.2948, 0.6265], ["Ga", 0.9391, 0.0842, 0.3616], ["Ga", 0.9729, 0.073, 0.7657], ["O", 0.7929, 0.5413, 0.3396], ["Ga", 0.136, 0.6742, 0.8384], ["O", 0.9494, 0.114, 0.5715], ["O", 0.3387, 0.897, 0.2426], ["O", 0.9634, 0.3519, 0.5698], ["Ga", 0.5712, 0.3531, 0.5547], ["O", 0.0645, 0.8074, 0.3603], ["Ga", 0.4649, 0.8574, 0.3435], ["Ga", 0.2312, 0.3677, 0.3512], ["O", 0.5326, 0.0453, 0.3359], ["Ga", 0.8351, 0.1759, 0.6074], ["Ga", 0.2501, 0.1836, 0.5554], ["Ga", 0.3924, 0.5502, 0.5885], ["O", 0.114, 0.9882, 0.5433], ["Ga", 0.4866, 0.8297, 0.7067], ["O", 0.4232, 0.3968, 0.5813], ["O", 0.1461, 0.2388, 0.7899], ["O", 0.8289, 0.1081, 0.7554], ["O", 0.7391, 0.4688, 0.23], ["O", 0.7717, 0.0385, 0.3331], ["Ga", 0.0004, 0.6876, 0.6601], ["O", 0.2625, 0.5061, 0.3007], ["Ga", 0.5423, 0.3739, 0.2482], ["Ga", 0.824, 0.565, 0.7683], ["O", 0.7204, 0.9888, 0.6346], ["O", 0.5019, 0.509, 0.2331], ["Ga", 0.1589, 0.588, 0.3189], ["Ga", 0.7378, 0.4234, 0.3983], ["O", 0.0651, 0.5405, 0.3812], ["Ga", 0.4261, 0.2259, 0.3534], ["O", 0.7717, 0.3971, 0.736], ["Ga", 0.9351, 0.9427, 0.5633], ["Ga", 0.4298, 0.3379, 0.6518], ["Ga", 0.7058, 0.9251, 0.2706], ["O", 0.3802, 0.6303, 0.7224], ["O", 0.1932, 0.0329, 0.7369], ["O", 0.6691, 0.1099, 0.5653], ["O", 0.2858, 0.5784, 0.5381], ["O", 0.0689, 0.415, 0.7309], ["O", 0.5183, 0.9342, 0.7711], ["Ga", 0.6978, 0.1634, 0.4961], ["Ga", 0.8697, 0.4921, 0.2823], ["O", 0.782, 0.2833, 0.3907], ["Ga", 0.7278, 0.186, 0.3247], ["Ga", 0.5127, 0.6272, 0.4083], ["O", 0.7302, 0.717, 0.4107], ["Ga", 0.1358, 0.9952, 0.3722], ["O", 0.4374, 0.7978, 0.6312], ["O", 0.2599, 0.171, 0.6296], ["O", 0.213, 0.8391, 0.7946], ["Ga", 0.7941, 0.9035, 0.6732], ["O", 0.8236, 0.2711, 0.6651], ["O", 0.1243, 0.8664, 0.6395], ["Ga", 0.1706, 0.8338, 0.2887], ["O", 0.6627, 0.5912, 0.7759], ["O", 0.1576, 0.7412, 0.9038], ["Ga", 0.2393, 0.1318, 0.2616], ["O", 0.4925, 0.5789, 0.4787], ["O", 0.7105, 0.5508, 0.545], ["O", 0.8588, 0.1802, 0.4692], ["O", 0.413, 0.205, 0.5223], ["Ga", 0.0083, 0.2559, 0.5169], ["O", 0.927, 0.3371, 0.8145], ["O", 0.1041, 0.9204, 0.2427], ["Ga", 0.2732, 0.4642, 0.4792], ["O", 0.2323, 0.4629, 0.6281], ["Ga", 0.0496, 0.843, 0.7799], ["Ga", 0.7458, 0.6802, 0.3404], ["O", 0.3208, 0.4733, 0.4084], ["O", 0.8331, 0.9894, 0.2195], ["O", 0.1413, 0.6367, 0.647], ["O", 0.7056, 0.3344, 0.5121], ["Ga", 0.961, 0.9563, 0.2512], ["O", 0.9559, 0.6509, 0.8187], ["O", 0.1208, 0.1596, 0.2197], ["O", 0.5471, 0.3248, 0.4119], ["Ga", 0.8867, 0.836, 0.4482], ["Ga", 0.2096, 0.5334, 0.6885], ["O", 0.8361, 0.5512, 0.6329], ["Ga", 0.9685, 0.3595, 0.4151], ["O", 0.2955, 0.0445, 0.3144], ["O", 0.3236, 0.293, 0.3167], ["Ga", 0.1336, 0.0224, 0.6696], ["O", 0.4892, 0.7903, 0.4074], ["Ga", 0.5301, 0.5854, 0.7228], ["Ga", 0.8707, 0.2871, 0.7383], ["O", 0.1928, 0.2826, 0.5126], ["Ga", 0.154, 0.8301, 0.5216], ["H", 0.7631, 0.54, 0.2035], ["H", 0.3223, 0.89, 0.2053], ["H", 0.1016, 0.2337, 0.2286], ["H", 0.7028, 0.1352, 0.2193], ["H", 0.1085, 0.793, 0.9065], ["H", 0.6177, 0.9963, 0.7782], ["H", 0.8719, 0.2563, 0.8362], ["H", 0.7018, 0.6824, 0.7928]]}, "definitions": "The barrier for holes is the channel's valence edge less the insulator's, and that for electrons is the insulator's conduction edge less the channel's. By our own rule, the glass's valence edge passes over one filled level for every 20 anions, which in oxides usually puts it 0.2 to 0.7 eV under the highest, and with nitrogen can put it further. Its conduction edge passes over up to as many empty levels that are spread over fewer than ten atoms.", "run_times": ["r²SCAN and HSE06 on the channel in our DFT code, 2 runs (3 to 12 atoms): 8 to 30 s each on 16 vCPUs (AMD EPYC, Intel Xeon).", "melt, quench and vibrations of the glass with PET-MAD, 6 runs (125 atoms): 2,142 to 2,286 s each on 4 vCPUs (AMD EPYC).", "r²SCAN relaxation of the glass in our DFT code, 6 runs (125 atoms): 135 to 645 s each on 16 vCPUs (AMD EPYC, Intel Xeon).", "levels of the glass in our DFT code, once with HSE06 and twice with dielectric-dependent PBE0, 6 runs (125 atoms): 434 to 827 s each on 16 vCPUs (AMD EPYC).", "melt and quench of the film with PET-MAD, 16 runs (147 atoms): 1,385 to 2,966 s each on 4 vCPUs (AMD EPYC, Intel Xeon).", "relaxation of the sheet on the film with PET-MAD and D3, 16 runs (183 atoms): 419 to 687 s each on 4 vCPUs (AMD EPYC).", "r²SCAN+rVV10 relaxation of the stack in our DFT code, 15 runs (183 atoms): 72 to 253 s each on 16 vCPUs (AMD EPYC, Intel Xeon).", "r²SCAN+rVV10 relaxation of the stack in our DFT code, with no result as it stopped with an error, 2 runs: 187 to 217 s each on 16 vCPUs (AMD EPYC)."]}